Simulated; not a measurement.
{"formula": "MgGa3Sn", "space_group": "Pmmn", "property": "relaxed structure and formation energy", "method": {"name": "r²SCAN", "program": "dft", "known_error": "On alloys and other crystals with few anions or none in our tests, it missed measured formation enthalpies by 0.05 eV per atom and volumes by 1.5% on average. Its competing phases and elements may have used any of our builds. Put on one zero, their energies agreed within 0.13 meV per atom in nine of ten, but about one magnetic run in fifty ended in another state."}, "notes": ["The values with spin–orbit coupling rest on a further run, with no atom moved. All the others leave it out.", "The hull is built from a list of measured and predicted phases of these elements, in the same method. Most of those were relaxed by a learned potential and then loosely by DFT, which in a few left the potential's cell as it was.", "The states at the Fermi level are averaged over about 0.1 eV.", "A label such as Ga1 counts that element's sites, in the structure's order.", "The formation energy is relative to hcp Mg, α-Ga and grey Sn.", "Our list of phases has no other structure of this formula, so none was compared.", "r²SCAN puts grey tin, the reference for Sn, about 0.1 eV per atom too far below white tin, the metal (against the real difference in Mehl et al., arXiv:2010.07168). So a metal's formation energy can be about 0.1 eV too high for each Sn atom, as our fit to measured intermetallics also finds, with a wide scatter. That changes its energy above the hull only where elemental Sn is a competing phase."], "caution": "Some of these results are doubtful; see the notes after them.", "structure": {"origin_choice": 2, "cell": {"a": 4.06, "b": 6.499, "c": 7.944}, "sites": [["Mg", "2a", 0.25, 0.25, 0.1623], ["Ga", "2b", 0.25, 0.75, 0.0909], ["Ga", "4e", 0.25, 0.0444, 0.7616], ["Sn", "2b", 0.25, 0.75, 0.4933]], "relaxed_in": "r²SCAN", "before_relaxation": {"source": "a calculated one from the Alexandria database", "space_group": "Pmmn", "origin_choice": 2, "cell": {"a": 4.31, "b": 6.887, "c": 7.258}, "sites": [["Mg", "2a", 0.25, 0.25, 0.2149], ["Ga", "2b", 0.25, 0.75, 0.0555], ["Ga", "4e", 0.25, 0.0457, 0.7797], ["Sn", "2b", 0.25, 0.75, 0.4684]]}}, "values": {"formation_energy_eV_per_atom": 0.087, "energy_above_hull_meV_per_atom": 183, "cohesive_energy_eV_per_atom": 2.61, "band_gap_eV": 0.0, "states_at_fermi_level_per_eV_per_atom": 0.39, "unenhanced_sommerfeld_coefficient_mJ_per_K2_per_mol_of_atoms": 0.91, "density_g_per_cm3": 5.58, "volume_Å3_per_atom": 20.96, "magnetic_order": "none", "formation_energy_with_spin_orbit_eV_per_atom": 0.089, "band_gap_with_spin_orbit_eV": 0.0, "states_at_fermi_level_with_spin_orbit_per_eV_per_atom": 0.39, "dimensions_of_bonding": 3, "is_polar": false, "nearest_neighbours_Å": {"Ga–Ga": 2.67, "Mg–Ga": 2.85, "Ga–Sn": 2.86}, "neighbours": {"Mg": "8 Ga (4 at 2.85, 2 at 2.86 and 2 at 3.30 Å) and 2 Sn at 3.41 Å", "Ga1": "6 Ga (4 at 2.70 and 2 at 3.24 Å), 4 Mg (2 at 2.86 and 2 at 3.30 Å) and 1 Sn at 3.20 Å", "Ga2": "4 Ga (1 at 2.67, 2 at 2.70 and 1 at 3.24 Å), 2 Mg at 2.85 Å and 3 Sn (1 at 2.86 and 2 at 3.16 Å)", "Sn": "7 Ga (2 at 2.86, 4 at 3.16 and 1 at 3.20 Å) and 2 Mg at 3.41 Å"}, "shortest_distances_of_other_pairs_Å": {"Sn–Sn": 3.83}, "lowest_mixture_of_other_formulas": [{"formula": "Mg2Ga5", "space_group": "I4/mmm", "share_of_atoms": 0.7, "formation_energy_eV_per_atom": -0.137, "structure_is_from": "the Materials Project"}, {"formula": "Sn", "share_of_atoms": 0.2}, {"formula": "Ga", "share_of_atoms": 0.1}], "energy_above_that_mixture_meV_per_atom": 183}, "notes_on_the_results": {"notes": ["DFT reaches this structure both by itself and after a learned potential has taken the relaxation's first steps. No distortion of lower symmetry was looked for, except any that an order of spins or orbitals brings, so the crystal may be unstable against one.", "The crystal's relaxation moved far from the starting structure.", "No moments survive from a start with parallel spins."]}, "run_times": {"relaxation_and_ground_state": ["The learned potential PET-MAD, first guess at the structure, which DFT may not use (10 atoms): 11 s on 4 vCPUs (Intel Xeon).", "r²SCAN single point, 4 runs (10 atoms): from 18 s (168 k-points, light settings) to 32 s (168 k-points, spin-polarised, light settings) on 4 vCPUs (Intel Xeon), summing to 90 s.", "r²SCAN relaxation, 4 runs (10 atoms): from 15 s (180 k-points, 11 steps) to 33 s (200 k-points, 19 steps) on 16 vCPUs (AMD EPYC), summing to 80 s.", "r²SCAN relaxation (10 atoms, 72 k-points, 7 steps): 29 s on 4 vCPUs (Intel Xeon).", "r²SCAN single point with band energies (10 atoms, 224 k-points, bands at 210 k-points): 8 s on 16 vCPUs (AMD EPYC).", "r²SCAN single point with density of states (10 atoms, 108 k-points, 864-point k-mesh for the density of states): 7 s on 16 vCPUs (AMD EPYC).", "r²SCAN+SOC single point with density of states (10 atoms, 108 k-points, 864-point k-mesh for the density of states): 23 s on 16 vCPUs (AMD EPYC).", "Together these used 40 vCPU-minutes."]}}